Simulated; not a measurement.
{"formula": "Mn3Sb(PO4)6", "space_group": "R3", "property": "band gap", "method": {"name": "HSE06, without phonons or spin–orbit coupling", "program": "dft", "known_error": "In our tests on 44 magnetic insulators of 3d metals, HSE06 missed the measured gap, mostly an edge of absorption, by 0.7 eV on average, and was usually too wide."}, "notes": ["HSE06's band edges were sought on its k-mesh, at points where the ground state's bands lie at or near their edges, and where its own levels pointed to a narrower gap. So a place that symmetry doesn't fix is usually taken from those bands, and is only rough.", "HSE06 can hold up moments and open a false gap in a compound that is really a metal, as many with one d electron or a mixed valence are.", "HSE06 with spin–orbit coupling isn't set up here for magnets.", "Spin–orbit coupling, which is left out, may change this gap.", "Coordinates of k are in the reciprocal axes of the conventional cell.", "The remaining notes are on the crystal's structure and ground state.", "r²SCAN+U can choose the wrong magnetic order, or give one to a crystal that really has none."], "caution": "The crystal's structure or ground state is in some doubt; see the notes after the results.", "structure": {"cell": {"a": 8.128, "c": 21.679}, "sites": [["Mn", "3a", 0, 0, 0], ["Mn", "3a", 0, 0, 0.2101], ["Mn", "3a", 0, 0, 0.5077], ["Sb", "3a", 0, 0, 0.7183], ["P", "9b", 0.0012, 0.712, 0.6065], ["P", "9b", 0.0065, 0.2852, 0.1103], ["O", "9b", 0.0855, 0.866, 0.2591], ["O", "9b", -0.0331, 0.1716, 0.7727], ["O", "9b", 0.008, 0.1959, 0.0484], ["O", "9b", 0.087, 0.8696, 0.5575], ["O", "9b", 0.1395, 0.679, 0.3359], ["O", "9b", 0.2008, 0.4518, 0.8275], ["O", "9b", 0.1371, 0.6345, 0.6135], ["O", "9b", 0.2069, 0.4452, 0.1243]], "relaxed_in": "r²SCAN+U (U = 1.7 eV on Mn)", "starting_structure": "a calculated one from the Materials Project"}, "values": {"band_gap_eV": 0.19, "gap_type": "direct", "valence_top_at": "near k = (0.5, −0.17, 0.83)", "conduction_bottom_at": "near k = (0.5, −0.17, 0.83)", "least_direct_gap_eV": 0.19, "band_gap_with_spin_orbit_eV": null, "sizes_of_the_largest_moments_within_atomic_spheres_μB": {"Mn": 2.63, "O": 0.19}}, "ground_state": {"method": "r²SCAN+U", "program": "dft", "energy_above_hull_meV_per_atom": 42, "band_gap_eV": 0.0, "band_gap_with_spin_orbit_eV": 0.0, "magnetic_order": "ferrimagnetic", "kind_of_order_is_decided_in_this_method": false}, "notes_on_the_results": {"notes": ["Both edges belong to the majority spin.", "The remaining notes are on the crystal's structure and ground state.", "The crystal's relaxation moved far from the starting structure.", "The magnetic order is undecided, since the lowest states are too close to rank with confidence.", "The ground state's Fermi level lies less than 0.1 eV below a gap of about 2.1 eV, with 1 hole between them for every 34 atoms. A functional without exact exchange, or a high symmetry, can spread out a carrier that the real crystal traps.", "The crystal comes out as a metal with its U, which suits insulators: a U favours moments, and an order of charges or orbitals that would open a gap can be missed."]}, "run_times": {"this_property": ["HSE06 single point with band energies, 3 runs (34 atoms, 48 k-points, spin-polarised): from 5.1 min (bands at 7 k-points) to 5.9 min (bands at 14 k-points) on 32 vCPUs (AMD EPYC), summing to 16 min.", "PBEsol+U single point, 6 runs (34 atoms, 8 k-points, spin-polarised): 13 to 21 s each on 4 vCPUs (AMD EPYC), summing to 99 s.", "PBEsol+U search for the lowest filling of the orbitals (34 atoms, 8 k-points, spin-polarised, light settings): 58 s on 4 vCPUs (AMD EPYC).", "Together these used 8.9 vCPU-hours."]}}